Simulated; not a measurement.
{"material": "amorphous Ta₀.₆Y₀.₄O₂.₁ on monolayer MoTe₂", "family": "amorphous insulators on monolayer channels", "design": {"channel": "MoTe2", "host": "Ta", "guest": "Y", "share": 0.4, "nitrogen": 0}, "what": "one periodic stack of amorphous Ta₀.₆Y₀.₄O₂.₁ and monolayer MoTe₂, with two interfaces", "formula": "Mo12Ta25Y17H8O92Te24", "method": "A stack is periodic, with one perfect trigonal prismatic sheet of 12 formula units between the two faces of a film of the insulator. The film was melted and quenched alone by the learned potential PET-MAD, with every mass set to 25 u, and four hydrogens on each face, which extra anions balance (two H₂O in an oxide). Restraints kept it within 21 Å, the anions apart, and each hydrogen on an anion near its face. That potential, with D3's dispersion, laid the sheet on the film and set the stack's height. Then r²SCAN+rVV10 relaxed its atoms for up to about eight steps at Γ, and r²SCAN at one other k-point lined up the sheet and the film's middle by the potentials at their atoms. The insulator's edges are medians over 6 cells of the glass alone, which PET-MAD quenched and r²SCAN relaxed. They are from PBE0 with 1/ε∞ of exact exchange, in one snapshot of PET-MAD's zero-point and 300 K vibrations. The sheet is cut from the 2H crystal, as r²SCAN+rVV10 relaxes that. Its edges are the free sheet's in HSE06, each moved as spin–orbit coupling moves r²SCAN's. The code is our DFT code, but for the crystal, the spin–orbit shifts and the glass's ε∞, which are VASP's.", "check_against_measurements": {"summary": "This method failed its check, against 20 barriers for holes by photoemission on MoS₂ and WS₂ of one or more layers. A change of insulator was 1.31 eV off (root mean square), where 0.5 was allowed and predicting no change gives 1.28. The values were 1.0 eV off, and the worst, one each of TiO₂ and ZnO, 2.5 eV. Three changes of channel on silica were 0.95 eV off, against 0.57. Six conduction edges by internal photoemission were from 0.4 eV too low to 1.4 eV too high. These figures are from before hydrogen was tethered to the anions in the melt. The channel's gap, which the barrier for electrons subtracts, is unchecked, as are the density, the permittivity and the bonds.", "properties": {}}, "caveats": ["The barriers rest on the dipoles of the film's faces, which the potential and the assumed amount of hydrogen set, and the standard errors leave that out. The potential feels no long-range field, and nothing keeps a film unpolarised. So a stack's barriers are for the film's middle, between faces whose own can differ by 2 eV. An insulator that is grown on a sheet may meet it quite differently, and its screening of the sheet's gap isn't included.", "A stack has a gap if r²SCAN gives it over 0.3 eV at its one k-point. The others are averaged in, and the mean is unsound if they are the majority.", "By our own rule, a cell is partly crystallised if its cations' strongest Bragg peak is over half a perfect crystal's. Glassy ones have 0.15 to 0.4 of it, and some lie between.", "The hybrid's gaps of these glasses can miss those of real films by about 2 eV either way. Silica's is 9.9 eV against a measured 8.9 (Afanas'ev and Stesmans, 2000).", "The quick quench leaves defects in some films, such as molecules of water, or silicon with under four anions."], "this_stack": {"electron_barrier_ev": 1.602, "hole_barrier_ev": 2.782, "r2scan_gap_at_one_k_point_ev": 1.503}, "mean_of_all_stacks": {"electron_barrier_ev": 1.229, "hole_barrier_ev": 3.156, "percent_with_a_gap": 100.0}, "partly_crystallised": false, "strongest_bragg_peak_of_the_cations": 0.195, "closest_pair_across_without_hydrogen": {"atoms": "Te–O", "angstrom": 2.98}, "hydrogens_on_no_anion": 0, "oxygens_with_two_or_more_hydrogens": 1, "quench_ps": 14.1, "structure_from_learned_potential": {"lattice_angstrom": [[12.271, 0.0, 0.0], [-6.135, 10.627, 0.0], [0.0, 0.0, 25.144]], "sites_fractional": [["Mo", 0.1698, 0.6627, 0.0639], ["Te", 0.8366, 0.3275, 0.9913], ["Te", 0.8379, 0.3299, 0.1349], ["Mo", 0.3366, 0.9957, 0.0641], ["Te", 0.005, 0.663, 0.9913], ["Te", 0.0028, 0.6621, 0.1348], ["Mo", 0.1704, 0.1629, 0.0632], ["Te", 0.8378, 0.8295, 0.9915], ["Te", 0.8376, 0.8295, 0.1349], ["Mo", 0.3386, 0.4945, 0.064], ["Te", 0.0025, 0.1615, 0.9915], ["Te", 0.003, 0.1616, 0.1347], ["Mo", 0.5048, 0.8303, 0.0636], ["Te", 0.172, 0.4967, 0.9922], ["Te", 0.1706, 0.4941, 0.134], ["Mo", 0.5048, 0.3294, 0.0632], ["Te", 0.171, 0.9955, 0.9921], ["Te", 0.1697, 0.9961, 0.1347], ["Mo", 0.6731, 0.6626, 0.0632], ["Te", 0.3382, 0.3291, 0.9919], ["Te", 0.3382, 0.328, 0.135], ["Mo", 0.8364, 0.996, 0.0635], ["Te", 0.5047, 0.6606, 0.9935], ["Te", 0.5076, 0.6642, 0.1338], ["Mo", 0.6714, 0.1622, 0.0636], ["Te", 0.3363, 0.8294, 0.9931], ["Te", 0.3371, 0.8288, 0.1352], ["Mo", 0.8381, 0.4959, 0.0627], ["Te", 0.5037, 0.1613, 0.9924], ["Te", 0.5043, 0.1625, 0.1348], ["Mo", 0.0039, 0.8289, 0.0633], ["Te", 0.671, 0.4955, 0.9912], ["Te", 0.6717, 0.4959, 0.1343], ["Mo", 0.0033, 0.328, 0.0631], ["Te", 0.6697, 0.9951, 0.9917], ["Te", 0.6707, 0.9962, 0.1357], ["O", 0.5022, 0.0962, 0.3022], ["Y", 0.2633, 0.2522, 0.6802], ["O", 0.2142, 0.6367, 0.5245], ["O", 0.0674, 0.4525, 0.2656], ["Y", 0.6849, 0.7968, 0.5463], ["Y", 0.4136, 0.7922, 0.4184], ["O", 0.6156, 0.0787, 0.5565], ["O", 0.8696, 0.2061, 0.2796], ["O", 0.0822, 0.2346, 0.3807], ["O", 0.749, 0.8322, 0.4194], ["O", 0.8187, 0.0354, 0.3611], ["O", 0.2783, 0.0638, 0.688], ["O", 0.0966, 0.815, 0.493], ["O", 0.6256, 0.5454, 0.8088], ["O", 0.448, 0.1037, 0.7749], ["O", 0.0032, 0.385, 0.6936], ["O", 0.7394, 0.9787, 0.5013], ["O", 0.0175, 0.4232, 0.3737], ["Ta", 0.7923, 0.634, 0.79], ["Y", 0.4476, 0.5186, 0.7722], ["O", 0.0801, 0.1431, 0.6246], ["O", 0.502, 0.6893, 0.3579], ["O", 0.9004, 0.1632, 0.5688], ["Ta", 0.0693, 0.7249, 0.4327], ["Y", 0.9192, 0.0176, 0.7518], ["O", 0.947, 0.7522, 0.399], ["Ta", 0.7672, 0.673, 0.4234], ["Ta", 0.1496, 0.4044, 0.4111], ["O", 0.5343, 0.7332, 0.801], ["Ta", 0.5874, 0.0512, 0.7886], ["O", 0.195, 0.8758, 0.7538], ["O", 0.2181, 0.3555, 0.7554], ["O", 0.7981, 0.7085, 0.4959], ["Y", 0.6561, 0.4663, 0.3307], ["Ta", 0.8074, 0.7321, 0.6759], ["O", 0.4359, 0.8982, 0.8127], ["O", 0.3211, 0.4725, 0.5412], ["O", 0.7778, 0.5755, 0.7176], ["Ta", 0.2637, 0.1021, 0.5572], ["O", 0.4253, 0.8919, 0.4959], ["O", 0.5927, 0.3257, 0.2559], ["O", 0.9912, 0.0286, 0.4432], ["Ta", 0.537, 0.0802, 0.6266], ["Y", 0.9609, 0.5288, 0.6476], ["O", 0.6364, 0.9586, 0.7464], ["O", 0.6561, 0.8936, 0.2811], ["O", 0.1719, 0.6353, 0.6642], ["Y", 0.6689, 0.0679, 0.3189], ["O", 0.4765, 0.7136, 0.595], ["O", 0.2789, 0.1136, 0.3632], ["O", 0.1587, 0.9433, 0.5909], ["Ta", 0.1984, 0.5094, 0.6953], ["Ta", 0.8398, 0.0152, 0.4356], ["Ta", 0.9024, 0.0295, 0.6172], ["O", 0.1454, 0.2621, 0.2585], ["O", 0.4703, 0.4499, 0.334], ["O", 0.887, 0.2008, 0.7717], ["Ta", 0.2073, 0.431, 0.2676], ["O", 0.4429, 0.0221, 0.4143], ["O", 0.8323, 0.455, 0.291], ["O", 0.8854, 0.1149, 0.6833], ["O", 0.2972, 0.5724, 0.4219], ["O", 0.3417, 0.3522, 0.8468], ["O", 0.4272, 0.9221, 0.6578], ["O", 0.9878, 0.5527, 0.4547], ["O", 0.1446, 0.5395, 0.7678], ["O", 0.1419, 0.1144, 0.7515], ["O", 0.2963, 0.3685, 0.4254], ["O", 0.3719, 0.6121, 0.7121], ["O", 0.9839, 0.7295, 0.6542], ["O", 0.4936, 0.803, 0.9066], ["Ta", 0.8347, 0.2403, 0.7048], ["O", 0.4456, 0.3624, 0.725], ["O", 0.2205, 0.7703, 0.4005], ["O", 0.6936, 0.1262, 0.6563], ["O", 0.7607, 0.5152, 0.408], ["O", 0.6553, 0.7147, 0.6995], ["Ta", 0.0368, 0.5039, 0.5263], ["Ta", 0.1751, 0.24, 0.8124], ["O", 0.227, 0.6787, 0.8677], ["Y", 0.1973, 0.1598, 0.4318], ["O", 0.3322, 0.5606, 0.8361], ["O", 0.5948, 0.9166, 0.3795], ["O", 0.6873, 0.0959, 0.8481], ["O", 0.8529, 0.1789, 0.4507], ["Y", 0.964, 0.7791, 0.5605], ["O", 0.5771, 0.5648, 0.4312], ["Y", 0.6139, 0.3387, 0.7185], ["O", 0.8784, 0.9065, 0.3089], ["Ta", 0.3706, 0.6371, 0.5364], ["O", 0.2232, 0.4032, 0.6483], ["O", 0.1175, 0.3441, 0.8551], ["O", 0.2528, 0.462, 0.3366], ["O", 0.8608, 0.8079, 0.7738], ["O", 0.0904, 0.3874, 0.4818], ["O", 0.9683, 0.5905, 0.5634], ["O", 0.4141, 0.0713, 0.5679], ["O", 0.6396, 0.1835, 0.4726], ["O", 0.5587, 0.2915, 0.3806], ["O", 0.5258, 0.2097, 0.6561], ["O", 0.7692, 0.2609, 0.3581], ["Ta", 0.2758, 0.0445, 0.7607], ["O", 0.8562, 0.3426, 0.5173], ["Ta", 0.7789, 0.16, 0.5204], ["Ta", 0.9096, 0.3661, 0.3111], ["O", 0.3302, 0.2391, 0.6005], ["O", 0.7134, 0.9119, 0.6188], ["Y", 0.8978, 0.2209, 0.8536], ["O", 0.2508, 0.1212, 0.8322], ["O", 0.7646, 0.693, 0.6059], ["O", 0.3387, 0.1068, 0.4839], ["O", 0.6872, 0.2171, 0.7535], ["O", 0.902, 0.9237, 0.5623], ["O", 0.1696, 0.1616, 0.5189], ["O", 0.8793, 0.5771, 0.827], ["Ta", 0.1524, 0.5159, 0.838], ["Y", 0.5453, 0.8073, 0.675], ["O", 0.7145, 0.6775, 0.3437], ["O", 0.0032, 0.1153, 0.8313], ["Y", 0.9855, 0.1198, 0.3088], ["Ta", 0.4097, 0.7506, 0.8471], ["Ta", 0.6793, 0.8261, 0.3424], ["O", 0.5, 0.7158, 0.4874], ["O", 0.9112, 0.9136, 0.6749], ["Y", 0.7871, 0.357, 0.4328], ["Y", 0.1977, 0.8532, 0.664], ["O", 0.9679, 0.4352, 0.8561], ["O", 0.3633, 0.5506, 0.2349], ["Ta", 0.4376, 0.1299, 0.3637], ["Ta", 0.4348, 0.5217, 0.3901], ["O", 0.0491, 0.4294, 0.5877], ["Y", 0.1408, 0.3069, 0.5679], ["O", 0.7925, 0.3694, 0.6774], ["Ta", 0.4719, 0.0571, 0.4948], ["H", 0.5535, 0.2362, 0.2666], ["H", 0.6787, 0.3503, 0.2461], ["H", 0.8998, 0.8411, 0.3068], ["H", 0.4338, 0.6083, 0.2565], ["H", 0.926, 0.4878, 0.8465], ["H", 0.3404, 0.4179, 0.8677], ["H", 0.3209, 0.1626, 0.8564], ["H", 0.6034, 0.8112, 0.7874]]}, "structure_after_r2scan": {"lattice_angstrom": [[12.271, 0.0, 0.0], [-6.135, 10.627, 0.0], [0.0, 0.0, 25.144]], "sites_fractional": [["Mo", 0.1798, 0.6319, 0.0675], ["Te", 0.8476, 0.2938, 0.9933], ["Te", 0.847, 0.2966, 0.137], ["Mo", 0.3482, 0.9637, 0.0675], ["Te", 0.0171, 0.6315, 0.9935], ["Te", 0.0121, 0.6292, 0.1383], ["Mo", 0.181, 0.1311, 0.0663], ["Te", 0.8493, 0.7969, 0.9932], ["Te", 0.8475, 0.7959, 0.1372], ["Mo", 0.351, 0.4626, 0.0667], ["Te", 0.014, 0.1288, 0.9937], ["Te", 0.0119, 0.127, 0.1376], ["Mo", 0.5138, 0.7954, 0.0663], ["Te", 0.1824, 0.465, 0.9962], ["Te", 0.1793, 0.4598, 0.1357], ["Mo", 0.5143, 0.2952, 0.0659], ["Te", 0.1824, 0.9639, 0.9952], ["Te", 0.1796, 0.9632, 0.1379], ["Mo", 0.6833, 0.6306, 0.0646], ["Te", 0.3482, 0.2961, 0.9945], ["Te", 0.3493, 0.296, 0.1385], ["Mo", 0.848, 0.9624, 0.0655], ["Te", 0.5146, 0.6293, 0.9943], ["Te", 0.5194, 0.6305, 0.137], ["Mo", 0.6813, 0.1295, 0.0656], ["Te", 0.3463, 0.7974, 0.9965], ["Te", 0.3487, 0.797, 0.1391], ["Mo", 0.8506, 0.4636, 0.0645], ["Te", 0.513, 0.1279, 0.9945], ["Te", 0.5163, 0.1304, 0.138], ["Mo", 0.014, 0.7954, 0.0658], ["Te", 0.6812, 0.4618, 0.9935], ["Te", 0.6839, 0.4644, 0.1357], ["Mo", 0.0117, 0.2927, 0.0657], ["Te", 0.6802, 0.9616, 0.9943], ["Te", 0.6816, 0.9631, 0.1374], ["O", 0.4829, 0.0876, 0.305], ["Y", 0.2667, 0.2636, 0.6782], ["O", 0.2105, 0.6451, 0.5243], ["O", 0.0503, 0.4594, 0.2646], ["Y", 0.6846, 0.805, 0.5462], ["Y", 0.4103, 0.801, 0.4188], ["O", 0.6121, 0.0846, 0.5571], ["O", 0.8547, 0.2095, 0.2795], ["O", 0.0748, 0.2432, 0.3774], ["O", 0.7467, 0.8356, 0.4186], ["O", 0.8155, 0.0439, 0.3586], ["O", 0.2822, 0.0756, 0.6868], ["O", 0.0923, 0.8258, 0.4908], ["O", 0.6284, 0.556, 0.8069], ["O", 0.4508, 0.112, 0.7741], ["O", 0.0062, 0.3979, 0.694], ["O", 0.733, 0.9856, 0.501], ["O", 0.9975, 0.4245, 0.3735], ["Ta", 0.796, 0.6492, 0.7899], ["Y", 0.4522, 0.5309, 0.7697], ["O", 0.0821, 0.1523, 0.6226], ["O", 0.496, 0.699, 0.3593], ["O", 0.8995, 0.1708, 0.5673], ["Ta", 0.0661, 0.7329, 0.4314], ["Y", 0.921, 0.0314, 0.751], ["O", 0.9377, 0.7501, 0.3975], ["Ta", 0.7595, 0.6722, 0.4222], ["Ta", 0.1404, 0.4129, 0.4077], ["O", 0.537, 0.7458, 0.7965], ["Ta", 0.5927, 0.0638, 0.7895], ["O", 0.1987, 0.8866, 0.7524], ["O", 0.2209, 0.3676, 0.7535], ["O", 0.7915, 0.7117, 0.4947], ["Y", 0.6373, 0.4592, 0.3313], ["Ta", 0.8124, 0.7458, 0.6757], ["O", 0.449, 0.914, 0.8186], ["O", 0.3209, 0.4871, 0.5408], ["O", 0.7841, 0.59, 0.7176], ["Ta", 0.2624, 0.1115, 0.5555], ["O", 0.421, 0.8939, 0.4987], ["O", 0.5623, 0.3148, 0.2579], ["O", 0.9802, 0.0383, 0.4421], ["Ta", 0.5374, 0.0908, 0.6274], ["Y", 0.9629, 0.5412, 0.648], ["O", 0.6441, 0.9733, 0.7468], ["O", 0.6401, 0.8965, 0.284], ["O", 0.1752, 0.6461, 0.6623], ["Y", 0.657, 0.0709, 0.3222], ["O", 0.4797, 0.7272, 0.5943], ["O", 0.2534, 0.0951, 0.3652], ["O", 0.1571, 0.9529, 0.5894], ["Ta", 0.2004, 0.52, 0.6941], ["Ta", 0.8265, 0.0187, 0.4332], ["Ta", 0.9037, 0.0415, 0.6153], ["O", 0.1353, 0.275, 0.2571], ["O", 0.4578, 0.4595, 0.3319], ["O", 0.89, 0.2142, 0.7711], ["Ta", 0.194, 0.4439, 0.2643], ["O", 0.4414, 0.023, 0.4164], ["O", 0.8119, 0.4546, 0.2886], ["O", 0.8907, 0.1295, 0.6819], ["O", 0.2895, 0.5797, 0.4205], ["O", 0.3468, 0.3635, 0.8449], ["O", 0.4304, 0.9336, 0.6596], ["O", 0.9861, 0.5624, 0.4551], ["O", 0.1532, 0.5573, 0.7667], ["O", 0.1472, 0.1275, 0.7499], ["O", 0.2854, 0.3751, 0.4228], ["O", 0.3751, 0.6219, 0.7095], ["O", 0.987, 0.7429, 0.6537], ["O", 0.5053, 0.7956, 0.9075], ["Ta", 0.8371, 0.2517, 0.7043], ["O", 0.4477, 0.3728, 0.7234], ["O", 0.2171, 0.7789, 0.399], ["O", 0.697, 0.1391, 0.655], ["O", 0.7497, 0.5118, 0.4074], ["O", 0.6572, 0.723, 0.6991], ["Ta", 0.0347, 0.5114, 0.5266], ["Ta", 0.1802, 0.2525, 0.8107], ["O", 0.2375, 0.6889, 0.8696], ["Y", 0.1846, 0.1663, 0.4292], ["O", 0.3388, 0.5715, 0.8334], ["O", 0.6016, 0.9266, 0.386], ["O", 0.6956, 0.1142, 0.848], ["O", 0.8426, 0.1846, 0.4488], ["Y", 0.9628, 0.7879, 0.5593], ["O", 0.5678, 0.565, 0.4299], ["Y", 0.6179, 0.351, 0.7183], ["O", 0.8662, 0.909, 0.3066], ["Ta", 0.3704, 0.6518, 0.5363], ["O", 0.2232, 0.4124, 0.6469], ["O", 0.1242, 0.3576, 0.8531], ["O", 0.2358, 0.4729, 0.3343], ["O", 0.8635, 0.8225, 0.7719], ["O", 0.0848, 0.3972, 0.4796], ["O", 0.9665, 0.599, 0.5636], ["O", 0.4123, 0.0789, 0.5693], ["O", 0.6372, 0.1905, 0.4735], ["O", 0.5251, 0.2857, 0.379], ["O", 0.5287, 0.2225, 0.6559], ["O", 0.7514, 0.2663, 0.3572], ["Ta", 0.2791, 0.0552, 0.7596], ["O", 0.8555, 0.3494, 0.518], ["Ta", 0.7741, 0.1661, 0.5198], ["Ta", 0.8928, 0.3698, 0.3088], ["O", 0.3313, 0.2502, 0.598], ["O", 0.7158, 0.9217, 0.6192], ["Y", 0.9044, 0.2355, 0.8537], ["O", 0.2556, 0.134, 0.8305], ["O", 0.7678, 0.7052, 0.6058], ["O", 0.339, 0.1126, 0.4844], ["O", 0.6902, 0.2291, 0.7527], ["O", 0.9012, 0.9336, 0.5608], ["O", 0.1689, 0.1711, 0.5166], ["O", 0.8849, 0.5949, 0.8266], ["Ta", 0.1601, 0.5295, 0.8369], ["Y", 0.5478, 0.8171, 0.6752], ["O", 0.7053, 0.6793, 0.3438], ["O", 0.0085, 0.1296, 0.8294], ["Y", 0.9773, 0.1265, 0.3049], ["Ta", 0.419, 0.7595, 0.8487], ["Ta", 0.6747, 0.8298, 0.3425], ["O", 0.4969, 0.7215, 0.4859], ["O", 0.9136, 0.9269, 0.6741], ["Y", 0.7968, 0.3652, 0.4325], ["Y", 0.2003, 0.8664, 0.6625], ["O", 0.9752, 0.4489, 0.8555], ["O", 0.3516, 0.5744, 0.2354], ["Ta", 0.4161, 0.1203, 0.3655], ["Ta", 0.4265, 0.5292, 0.3898], ["O", 0.0476, 0.4365, 0.5876], ["Y", 0.1427, 0.3183, 0.5663], ["O", 0.7949, 0.3809, 0.6766], ["Ta", 0.4705, 0.0613, 0.4964], ["H", 0.5264, 0.2252, 0.2678], ["H", 0.6419, 0.3386, 0.2406], ["H", 0.8881, 0.8441, 0.3041], ["H", 0.422, 0.6237, 0.2588], ["H", 0.9341, 0.5012, 0.8468], ["H", 0.3485, 0.428, 0.8677], ["H", 0.3246, 0.1738, 0.8554], ["H", 0.6078, 0.8253, 0.7852]]}, "definitions": "The barrier for holes is the channel's valence edge less the insulator's, and that for electrons is the insulator's conduction edge less the channel's. By our own rule, the glass's valence edge passes over one filled level for every 20 anions, which in oxides usually puts it 0.2 to 0.7 eV under the highest, and with nitrogen can put it further. Its conduction edge passes over up to as many empty levels that are spread over fewer than ten atoms.", "run_times": ["r²SCAN and HSE06 on the channel in our DFT code, 2 runs (3 to 12 atoms): 17 to 235 s each on 16 vCPUs (AMD EPYC, Intel Xeon).", "melt, quench and vibrations of the glass with PET-MAD, 6 runs (99 atoms): 1,060 to 2,200 s each on 4 vCPUs (AMD EPYC, Intel Xeon).", "r²SCAN relaxation of the glass in our DFT code, 6 runs (99 atoms): 220 to 513 s each on 16 vCPUs (AMD EPYC, Intel Xeon).", "levels of the glass in our DFT code, once with HSE06 and twice with dielectric-dependent PBE0, 6 runs (99 atoms): 176 to 459 s each on 16 vCPUs (AMD EPYC, Intel Xeon).", "melt and quench of the film with PET-MAD, 16 runs (142 atoms): 1,502 to 2,616 s each on 4 vCPUs (AMD EPYC, Intel Xeon).", "relaxation of the sheet on the film with PET-MAD and D3, 16 runs (178 atoms): 366 to 840 s each on 4 vCPUs (AMD EPYC, Intel Xeon).", "r²SCAN+rVV10 relaxation of the stack in our DFT code, 16 runs (178 atoms): 103 to 316 s each on 16 vCPUs (AMD EPYC, Intel Xeon)."]}